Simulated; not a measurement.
{"formula": "Cu2MgGaS4", "space_group": "I-42m", "property": "electric field gradients and quadrupole couplings", "method": {"name": "r²SCAN", "program": "dft", "known_error": "In our tests on 74 crystals, none a known magnet or with a U, 83 quadrupole couplings lay typically 10% from the measured ones, but small ones can be far off, and in four salts with nearly degenerate d orbitals Fe's Mössbauer splittings were mostly 1.6 to 3 times too large."}, "notes": ["The gradients are for atoms at rest. Vzz is the tensor's principal value of largest size. A coupling is the size of eQVzz/h, for the isotope's tabulated quadrupole moment Q (Stone, IAEA, INDC(NDS)-0833, 2021).", "The gradients are those of the magnetic state, whose order, uneven filling of the orbitals or slight distortion can give a site a gradient or an asymmetry that the structure's symmetry forbids. Where it makes a site's atoms differ, the largest is given. An NQR line leaves out the hyperfine field of that order, which would split it."], "caution": "Some of these results are doubtful; see the notes after them.", "structure": {"cell": {"a": 5.381, "c": 10.672}, "sites": [["Cu", "4d", 0, 0.5, 0.25], ["Mg", "2a", 0, 0, 0], ["Ga", "2b", 0, 0, 0.5], ["S", "8i", 0.2379, 0.2379, 0.3692]], "relaxed_in": "r²SCAN", "starting_structure": "a calculated one from the Alexandria database"}, "values": {"sites": {"Cu": {"Vzz_1e21_V_per_m2": 1.88, "asymmetry": 0.0, "Vzz_axis": "along c", "isotope": "63Cu", "quadrupole_coupling_size_MHz": 9.98, "highest_NQR_line_MHz": 4.99}, "Mg": {"Vzz_1e21_V_per_m2": 0.36, "asymmetry": 0.0, "isotope": "25Mg", "quadrupole_coupling_size_MHz": 1.75, "highest_NQR_line_MHz": 0.524}, "Ga": {"Vzz_1e21_V_per_m2": -1.09, "asymmetry": 0.0, "isotope": "69Ga", "quadrupole_coupling_size_MHz": 4.52, "highest_NQR_line_MHz": 2.26}, "S": {"Vzz_1e21_V_per_m2": 6.33, "asymmetry": 0.89, "isotope": "33S", "quadrupole_coupling_size_MHz": 10.6, "highest_NQR_line_MHz": 5.98}}}, "ground_state": {"method": "r²SCAN", "program": "dft", "energy_above_hull_meV_per_atom": 46, "magnetic_order": "ferromagnetic", "kind_of_order_is_decided_in_this_method": false}, "notes_on_the_results": {"notes": ["By Löwdin's projections, Cu's d orbitals hold 9.67 electrons, and dxy + dx²−y² − (dxz + dyz)/2 − dz² is +0.05, with z along the axis of Vzz. These counts move charge from anions to cations, so they compare only between sites with like neighbours, and to about 0.03 electron. A positive imbalance makes Vzz more positive, but uneven p orbitals, which aren't counted, often outweigh it.", "At Mg, Ga and S, a coarser mesh of k-points may change the gradient by up to a quarter, or by 0.04 × 10²¹ V/m² where it is small.", "Where the asymmetry is near 1, Vzz's sign and axis say little.", "The remaining notes are on the crystal's structure and ground state.", "The magnetic order is undecided, since the lowest states are too close to rank with confidence. DFT often gives a metal weak moments that the real one lacks, so this one's may not be real."]}, "run_times": {"this_property": ["r²SCAN single point with electric field gradients, 2 runs (8 atoms, spin-polarised): 37 s (1,152 k-points) and 83 s (15×15×15 k-mesh) on 16 vCPUs (AMD EPYC).", "r²SCAN single point (8 atoms, 600 k-points, spin-polarised): 79 s on 4 vCPUs (AMD EPYC).", "Together these used 37 vCPU-minutes."]}}